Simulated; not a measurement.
{"film": "amorphous In–Ga–Zn oxide (In:Ga:Zn = 4:1:1)", "defect": "one added H", "method": "Plane-wave PAW DFT in VASP 6.6.1, with the potentials In_d, Ga_d_GW, Zn, O and H, at 450 eV, in a periodic amorphous cell of about 72 metal atoms, made self-consistent at the one k-point (¼, ¼, ¼). Each run begins with a rough one in PBEsol, which in a charged cell gives a BRMIX warning, as it starts from neutral atoms. Every run is a single point at a structure that r²SCAN relaxed in our DFT code, in a cell that a learned potential had quenched. A defect's structure is a minimum from a search about one site. It needn't be the lowest there, nor its charge the stable one. The cell has one defect for about 100 O, and a uniform background cancels any charge. Its O are matched to the perfect film's by the least movement, which also names any vacant site, and a distance from the defect is from the nearest of that site and its H. r²SCAN and LAK are meta-GGAs, and HSE06 is a screened hybrid. A quadrupole coupling, as NMR sees it, is C_Q = eQV_zz/h, where V_zz is the largest principal value in size of the electric field gradient at the nucleus, with the atoms at rest and no spin. η is that tensor's asymmetry, from 0 to 1, and near 1 the sign of C_Q means little. Q is 2.85783 for ²H, −25.58 for ¹⁷O, 772 for ¹¹⁵In, 107 for ⁷¹Ga and 122 for ⁶⁷Zn, in mb (Pyykkö, Mol. Phys. 116, 1328, 2018), the last good to 8%. The cores are frozen, so their polarisation is left out. The atoms described are any H, any hydroxyl's O, the nearest metal to any H on metal and, where electrons are trapped, the nearby metal or pair of metals whose spheres gain most s electrons in r²SCAN. Beside an H, those must also match the metals that hold the electrons in our DFT code. If that leaves no O or no metal, the most changed one is added, which is that within 4 Å whose 1s level the defect moves most, up or down. In, Ga and Zn count as bonded to O within 2.65, 2.35 and 2.5 Å, and to H within 2.45, 2.2 and 2.25, and H to O within 1.3.", "film's_making": "The film is modelled by 7 cubic, periodic and stoichiometric cells of 174 atoms, with no surface and no hydrogen of their own. A learned potential cooled each from a melt, at 10 K/ps from 1,900 to 700 K, at no pressure. 1 more of this film's cells was dropped for beginning to crystallise. r²SCAN relaxed the cells to zero pressure, though a cube keeps a shear stress of about 1 GPa, and aged them: it put a vacancy (neutral, and +2) or a proton at each O, or a hydride beside each metal atom, relaxed, undid that and relaxed again, and kept any form that was over 0.04 eV lower with no O–O or metal–metal bond. A wider search can still find lower ones. A sputtered or ALD film isn't made so, and its structure may differ.", "known_errors": "Against PySCF's r²SCAN with all electrons in 11 small molecules, the gradients at In, Ga and Zn were on average 10 to 12% too small with the usual potentials, and 2 to 4% with semicore ones, which free the next s and p shells. With either they were about 4% too small at O, and 3% too large at H. In four cells of amorphous InGaZnO₄, semicore potentials raised In's by 10%, Ga's by 9% and Zn's by 4%. No value here is corrected for that. In five defects' cells with the usual potentials, a cutoff of 600 eV or four k-points moved an element's in r²SCAN by under 1% on average. No larger cell was tried, and no second code has repeated a film.", "lab_check": "Against seven measured couplings of Zn, Ga and O in crystalline oxides and hydroxides, r²SCAN's median miss was 20%, which misses our bar of 15%, LAK's 20% and HSE06's 18%. r²SCAN's were 20 to 26% too small at three Ga, 43% at the one Zn, and up to 17% too large at three O. With semicore potentials, which we tried afterwards, its median miss was 18%. We found none at In or H, or in a film.", "series": "Quadrupole couplings: added H atoms in amorphous In–Ga–Zn oxide (In:Ga:Zn = 4:1:1)", "cell": {"name": "cell 3, site 84", "atoms_with_no_defect": "In48 Ga12 Zn12 O102", "side_Å": 13.18, "film's_density_g/cm³": 6.37}, "charge": "−1", "hydrogen_is": "H on metal", "atoms_within_4_Å_of_the_defect_or_described_below,_by_their_numbers_in_this_cell,_xyz_in_Å": "H 174: 0.00 0.00 0.00; In 22: 0.89 0.10 -1.62; In 47: -1.39 0.22 1.55; O 111: -2.27 1.60 0.24; O 129: -0.25 -1.27 2.50; O 158: 2.27 1.51 -0.80; O 94: 0.39 -1.87 -2.12; O 80: -2.63 -1.19 0.12; In 46: -1.34 -2.33 -1.06; In 24: 1.80 1.97 1.27; O 164: -0.21 2.03 2.18; O 84: -1.89 -0.41 -2.53; O 113: 2.41 0.12 2.26; Zn 64: -1.00 3.13 0.71; O 104: 0.36 1.55 -2.98; Ga 55: 1.55 -1.38 2.81; In 10: -3.33 0.50 -1.28; O 90: -0.57 -3.60 0.39; O 124: 0.81 3.67 0.16; O 145: 3.43 -1.39 -0.72; In 19: 1.18 3.16 -1.86; O 127: 2.51 -0.50 -2.97", "about_this_form": ["This form came from a search for H on metal, which usually isn't the lowest at this charge: in r²SCAN a hydroxyl beside a metal–metal bond is often lower."], "nuclei": [{"nucleus": "²H of atom 174", "is": "an H on metal", "neighbours_(and_how_many_O_each_metal_has)": "In at 1.85 Å (4 O), In at 2.09 Å (5 O); nearest O at 2.79 and 2.82 Å", "C_Q_MHz": {"r²SCAN": 0.059, "LAK": 0.061, "HSE06": 0.061}, "η": {"r²SCAN": 0.11, "LAK": 0.12, "HSE06": 0.11}}, {"nucleus": "¹⁷O of atom 111", "is": "the most changed O within 4 Å", "neighbours_(and_how_many_O_each_metal_has)": "Zn at 2.04 Å (4 O), In at 2.09 Å (5 O), Ga at 2.11 Å (5 O), In at 2.16 Å (6 O)", "from_the_defect_Å": 2.79, "in_the_perfect_film": "Zn at 2.06 Å (4 O), In at 2.12 Å (5 O), In at 2.28 Å (6 O), In at 2.34 Å (6 O)", "moved_from_there_Å": 1.43, "in_the_perfect_film_in_r²SCAN": {"C_Q_MHz": -2.01, "η": 0.98}, "C_Q_MHz": {"r²SCAN": -1.83, "LAK": -1.65, "HSE06": -2.01}, "η": {"r²SCAN": 0.62, "LAK": 0.51, "HSE06": 0.7}}, {"nucleus": "¹¹⁵In of atom 22", "is": "the nearest metal to an H on metal", "neighbours": "O at 2.05, 2.09, 2.14 and 2.20 Å; H at 1.85 Å; nearest metal In at 3.08 Å", "from_the_defect_Å": 1.85, "in_the_perfect_film": "O at 2.06, 2.07, 2.17, 2.28, 2.32 and 2.43 Å; nearest metal In at 3.01 Å", "moved_from_there_Å": 0.47, "in_the_perfect_film_in_r²SCAN": {"C_Q_MHz": -255, "η": 0.21}, "C_Q_MHz": {"r²SCAN": 246, "LAK": 243, "HSE06": 254}, "η": {"r²SCAN": 0.38, "LAK": 0.37, "HSE06": 0.4}}], "other_atoms_within_4_Å": {"columns": "the atom (and its neighbours), its distance from the defect in Å, C_Q in MHz in the perfect film in r²SCAN, the same here in r²SCAN, LAK and HSE06, and η here in r²SCAN", "rows": ["In 47 (5 O and 1 H, was 5 O) 2.09 -272 -250 -248 -266 0.97", "O 129 (In2Ga) 2.82 5.28 4.94 4.58 5.17 0.28", "O 158 (In4) 2.84 1.49 -0.96 -0.82 -1.08 0.51", "O 94 (In3Zn) 2.86 2.96 2.51 2.34 2.64 0.41", "O 80 (In4) 2.88 -2.95 -2.45 -2.27 -2.57 0.57", "In 46 (5 O, was 4 O) 2.89 64 -113 -114 -118 0.66", "In 24 (6 O) 2.95 -128 -145 -143 -151 0.86", "O 164 (In3Zn) 2.99 2.73 2.48 2.30 2.67 0.46", "O 84 (In3Ga) 3.18 -1.47 1.62 1.60 1.62 0.69", "O 113 (In2Ga) 3.31 5.20 5.18 4.71 5.47 0.35", "Zn 64 (4 O) 3.36 -22.3 32.1 32.6 32.5 0.64", "O 104 (In3) 3.38 2.73 3.34 3.01 3.60 0.67", "Ga 55 (4 O) 3.50 16.2 12.3 12.4 12.9 0.44", "In 10 (6 O) 3.60 -206 -241 -238 -253 0.98", "O 90 (In2Ga, was In3Ga) 3.66 -2.66 3.51 3.16 3.77 0.94", "O 124 (In3Zn) 3.76 -1.95 1.70 -1.64 1.71 0.93", "O 145 (In3) 3.77 4.67 3.84 3.34 4.19 0.59", "In 19 (5 O) 3.85 -159 -140 -138 -149 0.66", "O 127 (In4) 3.93 -2.69 -2.74 -2.57 -2.89 0.17"]}, "run_times": ["r²SCAN ground state, with core levels and field gradients, in VASP, 2 runs (174 to 175 atoms): 561 to 630 s each on 16 vCPUs (AMD EPYC, Intel Xeon).", "LAK ground state, with core levels and field gradients, in VASP (175 atoms): 848 s on 16 vCPUs (AMD EPYC).", "HSE06 ground state, with core levels and field gradients, in VASP (175 atoms): 3,783 s on 16 vCPUs (AMD EPYC)."]}